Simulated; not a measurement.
{"formula": "Rh3Sb2As2", "space_group": "P2_1/c", "property": "optical response and colour of a metal", "method": {"name": "r²SCAN", "program": "dft", "known_error": "In our tests on 21 metals, its reflectance near 633 nm missed the measured one by 4 percentage points in the median, but by 19 to 28 in copper, TiN and AuAl₂, and in an earlier test by 38 in VN."}, "notes": ["The spectrum is that of independent particles, without local fields or spin–orbit coupling. The free electrons' damping isn't calculated, but taken as 0.1 eV. The transitions between bands are smeared by 0.1 eV, and their lifetimes, which would smooth peaks and dips, are left out.", "A reflectance is a flat surface's at normal incidence, and the colour is that of its mirror reflection in daylight. They and ε are means over polarisations. The film is free-standing and has that mean ε, and the sunlight is AM1.5G. The sphere is far smaller than the wavelength, and a value for a range is a mean over photon energy. The dip is the lowest clear local minimum from 390 to 750 nm, and its place is only rough.", "The lowest plasmon is taken as the first energy at which ε₁ rises through zero with an ε₂ under 2, or under 5 if that zero is sharp. The strongest peak of energy loss can lie far higher. Over 8 eV ε₁ often grazes zero, so the plasmon can be many eV wide, and another zero could have counted. Its energy hasn't been tested against measurement."], "structure": {"cell": {"a": 6.648, "b": 6.716, "c": 6.569, "beta": 113.55}, "sites": [["Rh", "2a", 0, 0, 0], ["Rh", "4e", 0.3073, 0.0191, 0.794], ["Sb", "4e", 0.1306, 0.6564, 0.8977], ["As", "4e", 0.3632, 0.159, 0.1594]], "relaxed_in": "r²SCAN", "starting_structure": "a calculated one from the Alexandria database"}, "values": {"unscreened_plasma_energy_of_free_electrons_eV": 2.76, "least_unscreened_plasma_energy_over_polarisations_eV": 2.52, "polarisation_of_plasmon_and_onset": "in the direction in which the crystal conducts best", "lowest_plasmon_eV": 19.45, "interband_onset_eV": null, "reflectance_percent": {"450 nm": 47, "550 nm": 49, "633 nm": 52, "650 nm": 52}, "permittivity_at_633_nm": {"ε1": 5.3, "ε2": 21}, "dip_in_reflectance": {"wavelength_nm": 440, "reflectance_percent": 47}, "interband_ε2": {"0.5 eV": 44, "0.75 eV": 36, "1 eV": 26, "1.25 eV": 27, "1.5 eV": 26, "2 eV": 21, "3 eV": 17, "5 eV": 9.6}, "colour_CIELAB": {"L*": 76, "a*": 2, "b*": 2, "C*": 3}, "sunlight_absorbed_by_an_opaque_piece_percent": 47, "daylight_through_a_10_nm_film_percent": 23, "width_of_hyperbolic_range_eV": 0.0, "absorption_of_a_small_sphere_in_water_um2_per_um3": {"400 to 700 nm": 12, "700 to 1350 nm": 4.5}, "mean_interband_ε2_from_800_to_2500_nm": 31}, "ground_state": {"method": "r²SCAN", "program": "dft", "energy_above_hull_meV_per_atom": 98, "magnetic_order": "none"}, "notes_on_the_results": {"notes": ["The free electrons' plasma energy is 2.76 eV (2.9 along c, 2.8 along b and 2.5 perpendicular to the bc plane). The plasmon is given for light polarised in the direction in which the crystal conducts best. That polarisation's ε₁ first rises through zero at 0.78 eV, but with an ε₂ of 31 that is too damped to count as a plasmon. The lowest zero that is sharp, or has little loss, is the plasmon at 19.45 eV.", "For light polarised in the direction in which the crystal conducts best, the ε₂ of the transitions between bands is already over 1 at 0.3 eV, the lowest energy that is looked at, so no onset is given. A clear window, in which it stays under 1 just above the plasmon, is looked for only where the plasmon lies under 5 eV.", "At 633 nm, by axis, ε is −1.3 + 23i along b, 7.0 + 23i nearly perpendicular to the bc plane and 10 + 18i at 10° from c. Depending on the polarisation, the reflectance runs from 46 to 57%, a contrast of 11 points.", "The absorption of a small sphere of it in water has no strong, clear peak between 0.5 and 5 eV, but rises to 55 μm² per μm³ by 5 eV. The sphere's plasmon needs ε₁ near −3.5 and a small ε₂.", "From 3.46 eV to 4.21 eV, ε₁ is negative for one polarisation and positive for another, and that is the widest of several such stretches. But to count as hyperbolic it has to be larger in size than ε₂ in both, and no such range is 0.05 eV wide. Within that stretch it comes nearest at 3.82 eV, where ε is −1.8 + 15i along b and 1.9 + 17i at 30° from c."]}, "run_times": {"this_property": ["r²SCAN single point with independent-particle optics (14 atoms, 240 k-points, 120-point k-mesh for the optics, 221 bands, k·p interpolation between the k-points): 99 s on 16 vCPUs (Intel Xeon)."]}}